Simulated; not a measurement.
{"formula": "SrGa2S4", "space_group": "Cccm", "property": "surface energy and band edges", "of": {"face": "(0 1 0)", "termination": "half a plane of Sr, with S at 0.91 Å beneath it as cut"}, "method": {"name": "r²SCAN on a slab, with HSE06 for the band edges that are marked so", "program": "dft", "known_error": "In our tests on ten faces, ionisation energies were on average 0.4 eV off in HSE06 and 0.8 in r²SCAN, and up to 1.1 and 1.7 too low (MgO), and seven faces' affinities 0.3 and 0.4 eV off on average, and up to 0.9 and 1.2; the surface energy is untested."}, "notes": ["The cut leaves half of one plane on each side, and a face that ends in a whole plane can have very different values.", "The cut breaks 12.6 Sr–S (3.12 to 3.16 Å) bonds per nm², for the two new faces together.", "The slab is bare and stoichiometric. A learned potential (PET-OMat) chose its cut and starting positions, from which r²SCAN relaxed it, with its middle held. A reconstruction may have been missed.", "The remaining notes are on the crystal's structure and ground state.", "A real form can lie above another if it is made at high pressure or temperature. DFT can also misrank two forms, as r²SCAN puts rutile above anatase, and hcp Co above bcc.", "The gap in r²SCAN is typically 20 to 30% too narrow, by our tests."], "caution": "The crystal's structure or ground state is in some doubt; see the notes after the results.", "structure": {"cell": {"a": 6.023, "b": 10.508, "c": 10.562}, "sites": [["Sr", "4a", 0, 0, 0.25], ["Ga", "8l", 0.0012, 0.2629, 0], ["S", "8k", 0.25, 0.25, 0.1636], ["S", "8l", 0.2318, 0.9133, 0]], "relaxed_in": "r²SCAN", "starting_structure": "a calculated one from the Materials Project", "slab": {"atoms": 84, "thickness_A": 15.8, "surface_cell": {"a": 10.56, "b": 12.05, "gamma": 90.0}}}, "values": {"surface_energy_J_per_m2": 0.48, "ionisation_energy_eV": 4.6, "electron_affinity_eV": 1.46, "ionisation_energy_hse06_eV": 4.99, "electron_affinity_hse06_eV": 1.13, "gap_at_face_eV": 3.14, "tensile_surface_stress_averaged_over_directions_N_per_m": -0.3, "outer_atoms_move_out_from_slab_middle_A": {"Sr": -0.57}}, "ground_state": {"method": "r²SCAN", "program": "dft", "energy_above_hull_meV_per_atom": 14, "magnetic_order": "none"}, "notes_on_the_results": {"notes": ["The remaining notes are on the crystal's structure and ground state.", "The crystal lies 14 meV per atom above another structure of this formula, one from the Materials Project in space group Fddd."]}, "run_times": {"this_property": ["The learned potential PET-OMat, first guess at the structure, which DFT may not use (14 atoms): 11 s on 4 vCPUs (AMD EPYC).", "The learned potential PET-OMat, screening and relaxations of candidate slabs, 3 runs (at most 128 atoms): from 91 s (1 face) to 6.8 min (12 faces) on 16 vCPUs (AMD EPYC), summing to 11 min.", "r²SCAN relaxation in a fixed cell, 6 runs (cell with vacuum): from 25 s (42 atoms, 6 k-points, 4 steps) to 50 s (84 atoms, 4 k-points, 6 steps) on 16 vCPUs (AMD EPYC), summing to 3.8 min.", "r²SCAN single point, 11 runs: from 10 s (14 atoms, 72 k-points) to 5.1 min (84 atoms, 27 k-points, cell with vacuum) on 16 vCPUs (AMD EPYC), summing to 12 min.", "r²SCAN single point, 4 runs: from 18 s (14 atoms, 56 k-points) to 39 s (56 atoms, 2 k-points, cell with vacuum) on 4 vCPUs (AMD EPYC), summing to 1.9 min.", "r²SCAN single point with band energies, 3 runs (cell with vacuum): from 63 s (84 atoms, 4 k-points, bands at 12 k-points) to 1.8 min (84 atoms, 8 k-points, bands at 11 k-points) on 16 vCPUs (AMD EPYC), summing to 4.0 min.", "r²SCAN single point with band energies, 2 runs (14 atoms, bands at 1 k-point): 8 s (18 k-points) and 9 s (24 k-points) on 4 vCPUs (Intel Xeon).", "HSE06 single point with band energies (14 atoms, 18 k-points, bands at 2 k-points): 12 s on 16 vCPUs (AMD EPYC).", "HSE06 single point, 3 runs (2 k-points, cell with vacuum): from 40 s (42 atoms) to 75 s (56 atoms) on 16 vCPUs (AMD EPYC), summing to 2.9 min.", "Together these used 9.1 vCPU-hours.", "These runs were for 4 cuts of its faces together."]}}